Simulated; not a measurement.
{"step": "CNH* → CN* + H*", "face": "CoAl(110)", "about": "Part of a network of reactions for the thermal atomic layer deposition of CoAl on itself. The slab was cut from the crystal at rev-vdW-DF2's lattice (a = 2.839 Å), and is 6.2 Å thick, with its lowest 50% of atoms held and Al and Co outermost. It's the face that NiAl and RhAl have lowest in rev-vdW-DF2, and its surface energy is 5% above that of CoAl's own lowest, (210), at the middle of the film's range of chemical potentials. In rev-vdW-DF2's tests of this slab with Cl, CO and an adatom, a finer k-mesh than the energies' moved an energy of adsorption by up to 0.02 eV (0.8%), a wider cell (where the site was the same) by 0.006 eV (0.3%), and more held layers by 0.04 eV (1.9%), where the percentages are of those energies' mean size. The clean slab has no moment in rev-vdW-DF2, but r²SCAN+rVV10 has a magnetic state that is 41 meV an atom lower, which isn't used.", "method": "Plane-wave PAW DFT in our DFT code. rev-vdW-DF2 made the structures and vibrations, from starts that learned potentials proposed, and r²SCAN+rVV10, optB88-vdW and RPBE are single points on those structures. optB88-vdW is close kin to rev-vdW-DF2, so their agreement shows little, and RPBE has no dispersion, so it binds large fragments too weakly. A star marks what is adsorbed. Each fragment is alone in its cell on a clean face, where a film that grows is crowded and rough. Energies are electronic, with no zero-point energy unless they say so. The slab is Al32Co32, with its lowest 32 atoms held, in a cell of 0.91 nm² by 22.5 Å, with a dipole correction. Its k-mesh is 2×2 shifted for structures and 3×3 shifted for energies, which are extrapolated from a Gaussian smearing of 0.2 eV. Each energy had a search for lower electronic states. rev-vdW-DF2's also tested for a magnet, and the other methods have spin only where it found one. Wavenumbers are with the slab held still, so by the reduced mass the stretch of a bond to one of its atoms is too low, by up to about half where that atom is much the lighter. Reactants and products are each at their lowest found, and apart, from runs that aren't among those timed here. Atoms count as bonded within 1.22 times the sum of their covalent radii plus 0.1 Å, and hollows of different stacking aren't told apart.", "search": "The learned potential PET-MAD began 18 scans and 40 guesses with the bonds half made, and refined the lowest, which it also tried at 24 other places. Another learned potential climbed from 32 copies of the lowest tops. DFT tried 1 of the lowest paths, and a lower one may exist. Moves between sites and conformers are taken to be faster than the step. One calculator jumped between all these structures, which is the likely cause of any warning on its trajectory's energy.", "known_errors": ["Against 15 barriers of small molecules on Ru, Rh, Ir and NiAl, derived from measurements (three are those of functionals that match molecular beams, one of them RPBE), the mean absolute error was 0.41 eV (46% of the mean size) in rev-vdW-DF2, 0.50 (55%) in r²SCAN+rVV10, 0.35 (39%) in optB88-vdW and 0.16 (18%) in RPBE. On average rev-vdW-DF2 put the 7 from the gas 0.56 eV (77%) too low, the 5 splittings on the surface 0.29 eV (31%) too low and the 3 recombinations 0.28 eV (22%) too high. In rev-vdW-DF2, 29 differences between them of over 0.2 eV (0.87 on average) were 58% off, and 86% had the right sign. So rev-vdW-DF2 missed our pass mark (0.2 eV and 25%, with differences under 50% off and 85% right in sign). RPBE met it. Trends between faces are barely tested. No measured case had a halogen, a precursor or a large ligand, or was on Mo or a silicide.", "A random 162 steps were searched again on PET-MAD alone, about three times as hard and from another seed. In rev-vdW-DF2 its top was over 0.1 eV lower (about 14% of a typical barrier) in 24, and that much higher in 11. Only 10 of the lower ones were converged saddles that lead to the products, and those were at most 0.5 eV lower.", "As a test of the program alone, VASP made r²SCAN+rVV10 single points on the same structures for 1099 steps of smaller fragments without spin. Its barriers differed from our DFT code's by a mean 0.004 eV (0.6% of their mean size), and by at most 0.03."], "outcome": "The top is a saddle that was converged on DFT's forces, with a negative curvature along its mode. DFT relaxations from its two sides gave the structures before and after it. Those could stop at 0.05 eV/Å, so either may be a shelf and no true minimum.", "top_above_the_reactants_eV": {"rev-vdW-DF2": 0.62, "r²SCAN+rVV10": 0.67, "optB88-vdW": 0.63, "RPBE": 0.62, "range": "0.05 eV, 8% of their mean size (0.05 eV without RPBE)"}, "reaction_energy_eV": {"rev-vdW-DF2": -0.46, "r²SCAN+rVV10": -0.54, "optB88-vdW": -0.48, "RPBE": -0.39, "range": "0.15 eV, 32% of their mean size (0.08 eV without RPBE)", "signs": "agree"}, "rates": {"about": "By transition-state theory, at kT/h over the highest in free energy of the top and the two sides, with no tunnelling, diffusion or count of equivalent paths. Where two fragments meet, a constant is per site, and is to be multiplied by both coverages. The adsorbate's atoms vibrate harmonically on a rigid slab, with imaginary modes and those under 50 cm⁻¹ raised to that, which understates the entropy of what is loosely bound.", "°C": [200, 300, 400], "forward": {"rev-vdW-DF2_zero_point_change_to_the_top_eV": -0.16, "rev-vdW-DF2_prefactor_over_the_top_at_300_°C_per_s": "1.1e+13", "log10_rate_constant_per_s": {"rev-vdW-DF2": [8.1, 9.0, 9.6], "r²SCAN+rVV10": [7.5, 8.5, 9.3], "optB88-vdW": [8.0, 8.9, 9.6], "RPBE": [8.1, 9.0, 9.6], "range": [0.6, 0.5, 0.3], "range_without_RPBE": [0.6, 0.5, 0.3]}}, "backward": {"rev-vdW-DF2_zero_point_change_to_the_top_eV": -0.04, "rev-vdW-DF2_prefactor_over_the_top_at_300_°C_per_s": "1.8e+13", "log10_rate_constant_per_s": {"rev-vdW-DF2": [2.2, 4.1, 5.6], "r²SCAN+rVV10": [0.8, 3.0, 4.6], "optB88-vdW": [1.9, 3.9, 5.3], "RPBE": [2.9, 4.8, 6.1], "range": [2.1, 1.8, 1.5], "range_without_RPBE": [1.4, 1.1, 1.0]}}}, "in_rev-vdW-DF2": {"apart": {"CNH*": "C to 2 Al and 2 Co; N to 1 Co", "CN*": "C to 1 Al and 2 Co; N to 1 Al and 1 Co", "H*": "H to 2 Co"}, "along_the_path": {"before": {"eV_against_the_top_on_the_structures_mesh": -0.52, "parting_N2–H3_Å": 1.02, "bonded": "C to 2 Al and 2 Co"}, "top": {"eV_against_the_top_on_the_structures_mesh": 0.0, "parting_N2–H3_Å": 1.44, "bonded": "C to 2 Al and 2 Co; N to 1 Co; H to 1 Co"}, "after": {"eV_against_the_top_on_the_structures_mesh": -0.85, "parting_N2–H3_Å": 2.54, "bonded": "C to 2 Al and 2 Co; N to 1 Co; H to 2 Co"}}, "at_the_top": {"bonds_to_the_slab_Å": {"C1–Co(s)": [1.81, 2.1], "C1–Al(s)": [2.49, 2.52], "N2–Co(s)": [2.22], "H3–Co(s)": [1.6]}, "own_bonds_Å": {"C1–N2": 1.23}, "bader_charge_e": -0.83, "bader_charges_e": {"C1": 0.19, "N2": -1.1, "H3": 0.08}, "work_function_eV": {"clean": 5.0, "with_it": 5.25}, "d_band_centre_of_the_bonded_atoms_when_clean_eV": -0.72, "largest_move_of_a_slab_atom_Å": 0.15, "wavenumbers_cm-1": "1058i 85 246 276 376 407 461 1600 1691", "structure_Å": "C1 0.00 0.00 1.29; N2 0.54 0.80 2.06; H3 1.27 1.84 1.39; Al(s) 1.81 -1.12 -0.06; Al(s) -1.63 1.31 -0.06; Co(s) -0.65 -0.96 -0.11; Co(s) 0.94 1.29 -0.07"}}, "run_times": ["a search for a fragment's poses with the learned potential PET-MAD (67 atoms): 177 s on 16 vCPUs (AMD EPYC).", "a search for a step's saddles with the learned potential PET-MAD (67 atoms): 700 s on 16 vCPUs (AMD EPYC).", "rev-vdW-DF2 search for a saddle and its ends in our DFT code, with the learned potential PET-MAD choosing the steps (67 atoms): 317 s on 16 vCPUs (AMD EPYC).", "rev-vdW-DF2 relaxation of a slab in our DFT code (64 atoms): 17 s on 16 vCPUs (AMD EPYC).", "rev-vdW-DF2 single point on a slab in our DFT code, with a search for lower electronic states, 3 runs (64 to 67 atoms): 11 to 380 s each on 16 vCPUs (AMD EPYC).", "r²SCAN+rVV10 single point on a slab in our DFT code, with a search for lower electronic states, 2 runs (64 to 67 atoms): 55 to 62 s each on 16 vCPUs (AMD EPYC).", "optB88-vdW single point on a slab in our DFT code, with a search for lower electronic states, 2 runs (64 to 67 atoms): 23 to 39 s each on 16 vCPUs (AMD EPYC).", "RPBE single point on a slab in our DFT code, with a search for lower electronic states, 2 runs (64 to 67 atoms): 15 to 36 s each on 16 vCPUs (AMD EPYC).", "searches for saddles and their ends with a learned potential, and not DFT (67 atoms): 21 s on one shared H100.", "rev-vdW-DF2 force constants of an adsorbate by finite differences in our DFT code (67 atoms): 191 s on 16 vCPUs (AMD EPYC)."]}